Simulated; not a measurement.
{"formula": "PdAm(IO3)4", "space_group": "P1", "property": "Bader charges", "method": {"name": "r²SCAN, with Bader's analysis of the density", "program": "our DFT code", "known_error": "In our tests on over 100 crystals, our DFT code's and VASP's mean charges of an element differed by 0.01 e in the median, and by about 0.3 e at most, in perchlorates, where our DFT code's match a calculation with all the electrons."}, "notes": ["Sites are numbered by element in the order of the structure's list, and are given only where an element's atoms differ by 0.05 e or more.", "A Bader charge is not an oxidation state: in a salt it's usually smaller, and in an alloy it also counts how the atoms share the space.", "Our own script averages the atoms' charges, and gives any maximum of the density on a bond between two like atoms of a non-metal or metalloid to those atoms.", "The values leave out spin–orbit coupling.", "The remaining notes are on the crystal's structure and ground state.", "Nearly all the compounds of Am from which the hull is built are copies of like elements' compounds, so a missing competing phase is likelier than usual.", "A partly filled 5f shell has several states in r²SCAN, and a calculation can end in one that is up to 0.1 eV per atom above the lowest, with another gap and another ranking of the magnetic orders. In our tests against measurement, r²SCAN bound trivalent americium too weakly, by about 0.8 eV for each Am atom, and tetravalent by 0.4. So it can make americium divalent where it really isn't.", "The ground state's moments on americium are the spins alone, without the orbital moments that spin–orbit coupling brings. In trivalent americium, the usual kind, the orbital moment cancels the spin, so americium may really have no moment.", "r²SCAN puts the filled 5f levels of americium too high and the empty ones too low, so the real gap may be much wider than r²SCAN's, as it was by 1.5 to 2 eV in our tests of three dioxides.", "r²SCAN can choose the wrong magnetic order, or give one to a crystal that really has none."], "values": {"mean_charges_e": {"Pd": 0.75, "Am": 2.17, "I": 2.66, "O": -1.13}, "charges_of_unlike_sites_e": {"O1": -1.06, "O2": -1.11, "O3": -1.13, "O4": -1.18, "O5": -1.15, "O6": -1.15, "O7": -1.14, "O8": -1.12, "O9": -1.16, "O10": -1.07, "O11": -1.11, "O12": -1.17}, "mean_basin_volumes_Å3": {"Pd": 21.5, "Am": 18.2, "I": 17.1, "O": 15.1}}, "structure": {"cell": {"a": 5.658, "b": 7.367, "c": 8.211, "alpha": 108.93, "beta": 94.27, "gamma": 112.56}, "sites": [["Pd", "1a", -0.0177, -0.0017, 0.0061], ["Am", "1a", 0.8065, 1.0025, 0.5278], ["I", "1a", 0.0711, 0.6201, 0.7202], ["I", "1a", 0.101, 0.713, 0.2507], ["I", "1a", 0.3936, 0.3564, 0.369], ["I", "1a", 0.4852, 0.2943, 0.8495], ["O", "1a", 0.0845, 0.2801, 0.2226], ["O", "1a", 0.1267, 0.1411, 0.8158], ["O", "1a", 0.1328, 0.5702, 0.9179], ["O", "1a", 0.2505, 0.2813, 0.5439], ["O", "1a", 0.4223, 0.9405, 0.3223], ["O", "1a", 0.4568, 0.636, 0.4557], ["O", "1a", 0.56, 0.0681, 0.757], ["O", "1a", 0.589, 0.3613, 0.0833], ["O", "1a", 0.8125, 0.3564, 0.5797], ["O", "1a", 0.8293, 0.7241, 0.777], ["O", "1a", 0.9091, 0.8506, 0.2029], ["O", "1a", 1.0029, 0.7419, 0.4624]], "relaxed_in": "r²SCAN", "starting_structure": "a guess, made by putting other elements into another crystal's structure, with its cell estimated from like compounds, by learned potentials and a fit to DFT's volumes"}, "ground_state": {"method": "r²SCAN", "program": "our DFT code", "energy_above_hull_meV_per_atom": 73, "magnetic_order": "ferromagnetic"}, "notes_on_the_results": {"notes": ["The remaining notes are on the crystal's structure and ground state.", "One compound that might be among its lowest competing phases, AmI₃O₉ (space group P2_1/c, with 52 atoms in its primitive cell), went uncalculated, so the energy above the hull may be too low."]}, "run_times": {"this_property": ["Our DFT code, r²SCAN single point with Bader charges (18 atoms, 144 k-points, spin-polarised): 2.6 min on 16 vCPUs (Intel Xeon)."]}}